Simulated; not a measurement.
{"formula": "BaSr3Ti4O12", "space_group": "I4mm", "property": "relaxed structure and formation energy", "method": {"name": "r²SCAN", "program": "dft", "known_error": "On oxides and halides in our tests, it missed measured formation enthalpies by 0.07 eV per atom and volumes by 1% on average. Its competing phases and elements may have used one too. Put on one zero, their energies agreed within 0.13 meV per atom in nine of ten, but about one magnetic run in fifty ended in another state."}, "notes": ["The hull is built from a list of measured and predicted phases of these elements, in the same method. Most of those were relaxed by a learned potential and then loosely by DFT, which in a few left the potential's cell as it was.", "In our tests the cohesive energies of 22 transition metals missed by 0.4 eV per atom on average, and a compound carries its elements' errors in proportion.", "A label such as Sr1 counts that element's sites, in the structure's order.", "The formation energy is relative to bcc Ba, fcc Sr (ferromagnetic in r²SCAN, unlike the real metal; the moments lower that metal by about 8 meV per Sr atom), ω-Ti (lower in r²SCAN than its usual form) and O₂ molecules.", "The gap in r²SCAN is typically 20 to 30% too narrow, by our tests."], "caution": "Some of these results are doubtful; see the notes after them.", "structure": {"cell": {"a": 7.844, "c": 7.927}, "sites": [["Ba", "2a", 0, 0, 0.0004], ["Sr", "2a", 0, 0, 0.4955], ["Sr", "4b", 0, 0.5, 0.4962], ["Ti", "8c", 0.2497, 0.2497, 0.744], ["O", "8c", 0.2472, 0.2472, 0.5089], ["O", "8d", 0.2512, 0, 0.2589], ["O", "8d", 0.2527, 0, 0.7565]], "relaxed_in": "r²SCAN", "before_relaxation": {"source": "an ordered model of a disordered alloy, made by putting other elements into a structure from the Materials Project or the Crystallography Open Database and relaxing it with the learned potential PET-OMat", "space_group": "I4mm", "cell": {"a": 7.9, "c": 8.091}, "sites": [["Ba", "2a", 0, 0, 0], ["Sr", "2a", 0, 0, 0.49], ["Sr", "4b", 0, 0.5, 0.4924], ["Ti", "8c", 0.2492, 0.2492, 0.7417], ["O", "8c", 0.2457, 0.2457, 0.5132], ["O", "8d", 0.2506, 0, 0.2612], ["O", "8d", 0.2533, 0, 0.7616]]}}, "values": {"formation_energy_eV_per_atom": -3.437, "energy_above_hull_meV_per_atom": 5, "cohesive_energy_eV_per_atom": 6.45, "band_gap_eV": 2.26, "density_g_per_cm3": 5.34, "volume_Å3_per_atom": 12.19, "magnetic_order": "none", "dimensions_of_bonding": 3, "is_polar": true, "nearest_neighbours_Å": {"Ti–O": 1.86, "Sr–O": 2.71, "Ba–O": 2.77}, "neighbours": {"Ba": "12 O (4 at 2.77, 4 at 2.81 and 4 at 2.84 Å) [BaO₁₂ cuboctahedron]", "Sr1 and Sr2": "12 O at 2.71 to 2.87 Å [SrO₁₂ cuboctahedron]", "Ti": "6 O at 1.86 to 2.10 Å [TiO₆ octahedron, uneven bonds, angles 86 to 94°]", "O1": "2 Ti at 1.86 and 2.10 Å (178° apart), 3 Sr (1 at 2.74 and 2 at 2.78 Å) and 1 Ba at 2.81 Å", "O2 and O3": "2 Ti at 1.96 to 1.97 Å (173 to 174° apart), 3 Sr at 2.71 to 2.87 Å and 1 Ba at 2.77 to 2.84 Å"}, "shortest_distances_of_other_pairs_Å": {"Ba–Ti": 3.38, "Sr–Ti": 3.4, "Ti–Ti": 3.92, "Sr–Sr": 3.92, "Ba–Sr": 3.92}, "lowest_mixture_of_other_formulas": [{"formula": "SrTiO3", "space_group": "I4/mcm", "share_of_atoms": 0.75, "formation_energy_eV_per_atom": -3.454, "structure_is_from": "the Materials Project"}, {"formula": "BaTiO3", "space_group": "R3m", "share_of_atoms": 0.25, "formation_energy_eV_per_atom": -3.408, "structure_is_from": "the Materials Project"}], "energy_above_that_mixture_meV_per_atom": 5}, "measured": ["Measured on Ba0.25Sr0.75TiO3 (alloy, Pm-3m): band gap 3.4 eV (film, UV-vis spectrophotometry)."], "notes_on_the_results": {"notes": ["DFT reaches this structure both by itself and after a learned potential has taken the relaxation's first steps. No distortion of lower symmetry was looked for, except any that an order of spins or orbitals brings, so the crystal may be unstable against one.", "Through its 12 O, Ba shares faces with 6 Sr and 8 Ti, and corners with 12 Sr. Through its 12 O, each Sr shares faces with 2 Ba, 4 Sr and 8 Ti, and corners with 4 Ba and 8 Sr. Through its 6 O, Ti shares faces with 2 Ba and 6 Sr, and corners with 6 Ti (Ti–O–Ti 173 to 178°).", "Another structure of this formula, one from the Materials Project in space group P4/mmm, lies 1 meV per atom below the crystal, which counts as a tie, and has nearly the same volume.", "No moments survive from a start with parallel spins.", "Whether the band gap is direct is left open, since the calculated cell is nearly 4 copies of a smaller one, whose bands it folds together."]}, "run_times": {"relaxation_and_ground_state": ["The learned potential PET-MAD, first guess at the structure, which DFT may not use (20 atoms): 11 s on 4 vCPUs (Intel Xeon).", "r²SCAN single point, 2 runs (20 atoms, 32 k-points, spin-polarised): 16 to 31 s each on 4 vCPUs.", "r²SCAN relaxation, 3 runs (20 atoms): from 10 s (3×3×3 k-mesh, 5 steps) to 62 s (192 k-points, 2 steps) on 4 vCPUs, summing to 96 s.", "r²SCAN single point with band energies, 2 runs (20 atoms, 32 k-points): 11 s (bands at 6 k-points) and 17 s (bands at 34 k-points) on 4 vCPUs (AMD EPYC).", "Together these used 12 vCPU-minutes."]}}